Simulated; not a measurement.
{"formula": "Pd6Cu5Si", "space_group": "Cmmm", "property": "optical response and colour of a metal", "method": {"name": "r²SCAN", "program": "dft", "known_error": "In our tests on 21 metals, its reflectance near 633 nm missed the measured one by 4 percentage points in the median, but by 19 to 28 in copper, TiN and AuAl₂, and in an earlier test by 38 in VN."}, "notes": ["The spectrum is that of independent particles, without local fields or spin–orbit coupling. The free electrons' damping isn't calculated, but taken as 0.1 eV. The transitions between bands are smeared by 0.1 eV, and their lifetimes, which would smooth peaks and dips, are left out.", "A reflectance is a flat surface's at normal incidence, and the colour is that of its mirror reflection in daylight. They and ε are means over polarisations. The film is free-standing and has that mean ε, and the sunlight is AM1.5G. The sphere is far smaller than the wavelength, and a value for a range is a mean over photon energy.", "r²SCAN puts the filled d bands of Cu too high, so any transitions from them begin too low, in a true metal by some tenths of an eV.", "The lowest plasmon is taken as the first energy at which ε₁ rises through zero with an ε₂ under 2, or under 5 if that zero is sharp."], "structure": {"cell": {"a": 4.217, "b": 12.632, "c": 5.934}, "sites": [["Pd", "4k", 0, 0, 0.262], ["Pd", "8n", 0, 0.3406, 0.2552], ["Cu", "2b", 0.5, 0, 0], ["Cu", "4i", 0, 0.1701, 0], ["Cu", "4j", 0, 0.1744, 0.5], ["Si", "2c", 0.5, 0, 0.5]], "relaxed_in": "r²SCAN", "starting_structure": "a calculated one from the Alexandria database"}, "values": {"unscreened_plasma_energy_of_free_electrons_eV": 4.53, "least_unscreened_plasma_energy_over_polarisations_eV": 4.32, "polarisation_of_plasmon_and_onset": "along a", "lowest_plasmon_eV": null, "interband_onset_eV": null, "reflectance_percent": {"450 nm": 52, "550 nm": 60, "633 nm": 64, "650 nm": 65}, "permittivity_at_633_nm": {"ε1": -9.5, "ε2": 18}, "interband_ε2": {"0.5 eV": 52, "0.75 eV": 43, "1 eV": 37, "1.25 eV": 34, "1.5 eV": 28, "2 eV": 17, "3 eV": 10, "5 eV": 5.2}, "plasmonic_quality_−ε1/ε2_at_633_nm": 0.53, "colour_CIELAB": {"L*": 82, "a*": 1, "b*": 8, "C*": 8}, "sunlight_absorbed_by_an_opaque_piece_percent": 36, "daylight_through_a_10_nm_film_percent": 28, "width_of_hyperbolic_range_eV": 0.0, "absorption_of_a_small_sphere_in_water_um2_per_um3": {"400 to 700 nm": 21, "700 to 1350 nm": 4.5}, "mean_interband_ε2_from_800_to_2500_nm": 38}, "ground_state": {"method": "r²SCAN", "program": "dft", "energy_above_hull_meV_per_atom": 0, "magnetic_order": "none"}, "notes_on_the_results": {"notes": ["The free electrons' plasma energy is 4.53 eV (4.9 along a, 4.3 along b and 4.3 along c). The plasmon is given for light polarised along a, where the crystal conducts best. That polarisation's ε₁ first rises through zero at 4.90 eV, but with an ε₂ of 4.8 that is too damped to count as a plasmon. With such a loss a zero counts only if its width is under a fifth of its energy, and this one's width is 3.23 eV. That polarisation has no plasmon up to 24 eV.", "For light polarised along a, the ε₂ of the transitions between bands is already over 1 at 0.3 eV, the lowest energy that is looked at, so no onset is given.", "The absorption of a small sphere of it in water has no strong, clear peak between 0.5 and 5 eV, but rises to 67 μm² per μm³ by 5 eV. The sphere's plasmon needs ε₁ near −3.5 and a small ε₂.", "From 6.41 eV to 6.67 eV, ε₁ is negative for one polarisation and positive for another, and that is the widest of several such stretches. But to count as hyperbolic it has to be larger in size than ε₂ in both, and no such range is 0.05 eV wide. Within that stretch it comes nearest at 6.52 eV, where ε is 0.11 + 4.4i along a, −0.07 + 4.4i along b and 0.06 + 4.5i along c."]}, "run_times": {"this_property": ["r²SCAN single point with independent-particle optics (12 atoms, 420 k-points, 210-point k-mesh for the optics, 186 bands, k·p interpolation between the k-points): 3.6 min on 4 vCPUs (AMD EPYC)."]}}